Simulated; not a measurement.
{"formula": "NiIrO4", "space_group": "I4_1md", "property": "electric field gradients and quadrupole couplings", "method": {"name": "r²SCAN+U (U = 2.4 eV on Ni)", "program": "our DFT code", "known_error": "These runs use our DFT code's usual PAW data, as the ground state did."}, "notes": ["The gradients are for atoms at rest. Vzz is the tensor's principal value of largest size. A coupling is the size of eQVzz/h, for the isotope's tabulated quadrupole moment Q (Stone, IAEA, INDC(NDS)-0833, 2021). A site's number counts its element's sites in the structure's order.", "Spin–orbit coupling is left out, which can move the gradients at and beside Ir. In our tests it moved some heavy elements' by next to nothing, and Bi's in Bi₂Se₃ by over half.", "The gradients are those of the magnetic state, whose order, uneven filling of the orbitals or slight distortion can give a site a gradient or an asymmetry that the structure's symmetry forbids. Where it makes a site's atoms differ, the largest is given. An NQR line leaves out the hyperfine field of that order, which would split it.", "The remaining notes are on the crystal's structure and ground state.", "r²SCAN+U can choose the wrong magnetic order, or give one to a crystal that really has none."], "caution": "Some of these results are doubtful; see the notes after them.", "values": {"sites": {"Ni": {"Vzz_1e21_V_per_m2": 0.97, "asymmetry": 0.73, "isotope": "61Ni", "quadrupole_coupling_size_MHz": 3.81, "highest_NQR_line_MHz": 2.07}, "Ir": {"Vzz_1e21_V_per_m2": -22.9, "asymmetry": 0.54, "Vzz_axis": "along c", "isotope": "191Ir", "quadrupole_coupling_size_MHz": 451, "highest_NQR_line_MHz": 236}, "O1": {"Vzz_1e21_V_per_m2": -8.08, "asymmetry": 0.65, "isotope": "17O", "quadrupole_coupling_size_MHz": 5.0, "highest_NQR_line_MHz": 1.4}, "O2": {"Vzz_1e21_V_per_m2": 5.7, "asymmetry": 0.26, "isotope": "17O", "quadrupole_coupling_size_MHz": 3.53, "highest_NQR_line_MHz": 1.04}}}, "structure": {"cell": {"a": 6.277, "c": 6.155}, "sites": [["Ni", "4a", 0, 0, 0], ["Ir", "4a", 0, 0, 0.4867], ["O", "8b", 0, 0.1966, 0.2486], ["O", "8b", 0, 0.1964, 0.736]], "relaxed_in": "r²SCAN+U (U = 2.4 eV on Ni)", "starting_structure": "a calculated one from the Alexandria database"}, "ground_state": {"method": "r²SCAN+U", "program": "our DFT code", "energy_above_hull_meV_per_atom": 14, "magnetic_order": "ferromagnetic"}, "notes_on_the_results": {"notes": ["By Löwdin's projections in our DFT code, Ir's d orbitals hold 6.73 electrons, and dxy + dx²−y² − (dxz + dyz)/2 − dz² is −0.15, with z along the axis of Vzz. These counts move charge from anions to cations, so they compare only between sites with like neighbours, and to about 0.03 electron. A positive imbalance makes Vzz more positive, but uneven p orbitals, which aren't counted, often outweigh it.", "The gradient at Ir is less sure than the known error says.", "The gradient at Ni is less sure than the known error says. In our repeats of gradients over 0.3 × 10²¹ V/m² that passed our other checks, our DFT code's and VASP's sizes differed by over a quarter at 17 of 48 sites of Ni, against 4% of the sites of most other elements.", "At Ni, O1 and O2, a coarser mesh of k-points may change the gradient by up to a quarter, or by 0.04 × 10²¹ V/m² where it is small.", "The remaining notes are on the crystal's structure and ground state.", "The crystal lies 14 meV per atom above another structure of this formula, one from OQMD in space group Cmmm.", "The electrons with a U may settle in several states, and this is the lowest that a search found in this cell.", "The crystal comes out as a metal with its U, which suits insulators: a U favours moments, and an order of charges or orbitals that would open a gap can be missed."]}, "run_times": {"this_property": ["Our DFT code, r²SCAN+U single point with electric field gradients (12 atoms, 1,536 k-points, spin-polarised): 5.4 min on 4 vCPUs (Intel Xeon).", "Our DFT code, r²SCAN+U single point with electric field gradients on a coarser k-mesh as a check (12 atoms, 9×9×9 k-mesh, spin-polarised): 2.5 min on 4 vCPUs (Intel Xeon).", "Our DFT code, r²SCAN+U single point (12 atoms, 768 k-points, spin-polarised): 25 s on 16 vCPUs (AMD EPYC).", "Together these used 38 vCPU-minutes."]}}